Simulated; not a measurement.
{"formula": "WMoSe4", "space_group": "Cmm2", "property": "point defect", "of": {"defect": "interstitial Se"}, "method": {"name": "r²SCAN+rVV10 supercell at one k-point, searched from several starting structures in PBEsol, corrected for its size, and set against HSE06's band edges", "program": "VASP 6.6.1, with our DFT code for the band edges and the permittivity, and pydefect 0.10.1 for the correction", "known_error": "This sort of defect wasn't checked systematically, but donors' levels deeper than 0.1 eV were 0.4 eV from measured ones on average, and anion vacancies' 0.6 eV; formation energies were 0.5 eV off for Schottky and Frenkel pairs, nearly all in halides, and a like calculation of neutral oxygen vacancies was 0.8 eV off."}, "notes": ["Charges from 0 to −2 were calculated, in a supercell of 48 atoms whose images lie 10.1 Å apart. There, at one mean-value k-point, away from Γ, VASP relaxed ten defect structures with PBEsol, and then, with r²SCAN+rVV10, the best at each charge that the defect held. A relaxation stops, often at its first step in the second functional, once it is predicted to gain under 4 meV more in the first or 8 meV in the second, and that gain is counted. One that runs out of steps may have up to 50 meV left. The size correction (after Kumagai and Oba) uses a static permittivity of 6.2 to 15.4 by axis."], "caution": "Some of these results are doubtful; see the notes after them.", "structure": {"cell": {"a": 3.311, "b": 13.329, "c": 5.713}, "sites": [["W", "2a", 0, 0, 0], ["Mo", "2b", 0, 0.5, 0.4978], ["Se", "4e", 0, 0.1247, 0.3323], ["Se", "4e", 0, 0.3756, 0.8327]], "relaxed_in": "r²SCAN+rVV10", "starting_structure": "a calculated one from the Open Quantum Materials Database"}, "values": {"host_band_gap_eV": 1.5, "stable_charges": [0], "further_charges_may_be_stable": true, "transition_levels": [], "formation_energy_with_fermi_level_at_valence_band_top_eV": {"0": 3.23, "-1": 4.78, "-2": 7.14}, "formation_energy_with_fermi_level_in_mid_gap_eV": 3.23, "growth_for_these_energies": {"favours_the_defect": "most", "chemical_potentials_from_elements_at_0_K_eV": {"Se": 0.0}, "in_equilibrium_with": ["the phases into which the crystal would decompose, in its place", "elemental Se"]}, "opposite_growth": {"chemical_potentials_from_elements_at_0_K_eV": {"Se": -0.93}, "in_equilibrium_with": ["the phases into which the crystal would decompose, in its place", "elemental W", "solid MoSe₂ from the Materials Project"], "adds_to_formation_energy_eV": 0.93}}, "ground_state": {"method": "r²SCAN+rVV10", "program": "our DFT code", "energy_above_hull_meV_per_atom": 6, "magnetic_order": "none"}, "notes_on_the_results": {"notes": ["Aligned by the mean electrostatic potential, HSE06's valence-band top lies 0.20 eV below r²SCAN+rVV10's, and its conduction-band bottom 0.21 eV above r²SCAN+rVV10's, whose gap is 1.08 eV with the supercell's settings. These values leave out spin–orbit coupling, which narrows the ground state's gap by 0.04 eV. Unless it is said below, a deep level stays put while those edges move, so its depth changes by that edge's shift.", "The defect is neutral at every Fermi level, with no level in the gap. No negative state was found to be stable in the gap (though the crossing (0/−1) lies only 0.05 eV inside the conduction band).", "At a charge of 0, it has 2 Se at 2.32 Å.", "These energies put the crystal 6 meV per atom above its competing phases of other formulas, which is within the functional's error, so it is taken as level with them, which narrows the chemical potentials' range or fixes them.", "No run was made at a positive charge, since the search stops where PBEsol shows no level of the defect's own for more holes, so such a state isn't ruled out.", "At a charge of −1 and −2, where it isn't stable, the last carriers may be the band's own, which only so small a cell holds near the defect. Only its likeliest places were calculated, so a lower one may have been missed. Only the nearest neighbours are listed, so longer bonds may be left out.", "The remaining notes are on the crystal's structure and ground state.", "Another structure of this formula, one from the Materials Project in space group P-6m2, lies 5 meV per atom below the crystal.", "At its size, the gap in r²SCAN+rVV10 is typically 20 to 40% too narrow, by our tests, and can be under half the real one."]}, "run_times": {"this_property": ["Our DFT code, r²SCAN single point, 2 runs (6 atoms): 8 s (80 k-points) and 12 s (360 k-points) on 4 vCPUs (AMD EPYC).", "Our DFT code, r²SCAN single point with band energies, 4 runs (6 atoms): from 9 s (80 k-points, bands at 10 k-points) to 15 s (80 k-points, bands at 100 k-points) on 4 vCPUs (AMD EPYC), summing to 47 s.", "Our DFT code, HSE06 single point with band energies (6 atoms, 144 k-points, bands at 4 k-points): 81 s on 16 vCPUs (AMD EPYC).", "Our DFT code, r²SCAN DFPT Γ-point phonons, permittivity and Born charges with their ground state (6 atoms, 144 k-points, further k-points of its own for the field's response): 37 s on 16 vCPUs (AMD EPYC).", "pydefect, finite-size charge corrections, 7 runs: 2 to 3 s each on 4 vCPUs (AMD EPYC), summing to 17 s.", "Its runs, timed or not, include those on the perfect crystal, and any on an element, but not those behind its hull of competing phases."]}}